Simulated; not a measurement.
{"formula": "NaVO3", "space_group": "C2/c", "property": "Pockels effect", "method": {"name": "the symmetry of the structure as r²SCAN relaxed it, within 0.03 Å", "program": "dft", "known_error": "It is exact for that structure, but the relaxation can lose a weak distortion, and can't find one that the starting structure's symmetry forbids."}, "notes": ["The remaining notes are on the crystal's structure and ground state.", "A measured crystal that otherwise matches it is reported with a distortion to a lower symmetry, which the calculated one lacks.", "In a chromate or an alkali metal's vanadate, the gap in r²SCAN can be too wide, as four were by 15 to 23% in our tests."], "values": {"largest_r_pm_per_V": 0.0, "largest_n3r_pm_per_V": 0.0, "largest_n3r_over_the_permittivity_along_the_field_pm_per_V": 0.0}, "structure": {"cell": {"a": 10.615, "b": 9.424, "c": 5.877, "beta": 109.62}, "sites": [["Na", "4e", 0, 0.088, 0.25], ["Na", "4e", 0, 0.7159, 0.25], ["V", "8f", 0.2078, 0.4102, 0.2327], ["O", "8f", 0.1276, 0.1001, 0.6662], ["O", "8f", 0.1434, 0.2513, 0.1738], ["O", "8f", 0.1476, 0.4967, 0.4498]], "relaxed_in": "r²SCAN", "starting_structure": "a measured one from the Crystallography Open Database"}, "ground_state": {"method": "r²SCAN", "program": "dft", "energy_above_hull_meV_per_atom": 0, "magnetic_order": "none"}, "notes_on_the_results": {"notes": ["It is zero, since the crystal has an inversion centre.", "The remaining notes are on the crystal's structure and ground state.", "The crystal's relaxation began in space group Cc with 20 atoms in the primitive cell, and ended within 0.03 Å of the higher symmetry of space group C2/c."]}}